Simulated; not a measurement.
{"formula": "PdPt", "space_group": "P4/mmm", "property": "relaxed structure and formation energy", "method": {"name": "r²SCAN", "program": "dft", "known_error": "On alloys and other crystals with few anions or none in our tests, it missed measured formation enthalpies by 0.05 eV per atom and volumes by 1.5% on average. Its competing phases and elements may have used any of our builds. Put on one zero, their energies agreed within 0.13 meV per atom in nine of ten, but about one magnetic run in fifty ended in another state."}, "notes": ["A learned potential took the relaxation's first steps, and DFT finished it. No distortion of lower symmetry was looked for, except any that an order of spins or orbitals brings, so the crystal may be unstable against one.", "The values with spin–orbit coupling rest on a further run, with no atom moved and the spins started along c. All the others leave it out.", "The hull is built from a list of measured and predicted phases of these elements, in the same method. Most of those were relaxed by a learned potential and then loosely by DFT, which in a few left the potential's cell as it was.", "In our tests the cohesive energies of 22 transition metals missed by 0.4 eV per atom on average, and a compound carries its elements' errors in proportion.", "The states at the Fermi level are averaged over about 0.1 eV.", "The formation energy is relative to fcc Pd (ferromagnetic in r²SCAN, unlike the real metal; the moments lower that metal by about 10 meV per Pd atom) and fcc Pt."], "caution": "Some of these results are doubtful; see the notes after them.", "values": {"formation_energy_eV_per_atom": -0.032, "energy_above_hull_meV_per_atom": 8, "cohesive_energy_eV_per_atom": 4.92, "band_gap_eV": 0.0, "states_at_fermi_level_per_eV_per_atom": 1.62, "unenhanced_sommerfeld_coefficient_mJ_per_K2_per_mol_of_atoms": 3.82, "density_g_per_cm3": 16.61, "volume_Å3_per_atom": 15.08, "magnetic_order": "ferromagnetic", "kind_of_order_is_decided_in_this_method": false, "net_moment_μB_per_formula_unit": 0.53, "formation_energy_with_spin_orbit_eV_per_atom": -0.04, "band_gap_with_spin_orbit_eV": 0.0, "dimensions_of_bonding": 3, "is_polar": false, "nearest_neighbours_Å": {"Pd–Pd": 2.77, "Pt–Pt": 2.77}, "neighbours": {"Pd": "4 Pd at 2.77 Å and 8 Pt at 2.77 Å [cuboctahedron]", "Pt": "4 Pt at 2.77 Å and 8 Pd at 2.77 Å [cuboctahedron]"}, "lowest_mixture_of_other_formulas": [{"formula": "Pd5Pt3", "space_group": "R-3m", "share_of_atoms": 0.5, "formation_energy_eV_per_atom": -0.035, "structure_is_from": "Alexandria"}, {"formula": "Pd3Pt5", "space_group": "R-3m", "share_of_atoms": 0.5, "formation_energy_eV_per_atom": -0.036, "structure_is_from": "Alexandria"}], "energy_above_that_mixture_meV_per_atom": 3}, "structure": {"cell": {"a": 2.769, "c": 3.933}, "sites": [["Pd", "1a", 0, 0, 0], ["Pt", "1d", 0.5, 0.5, 0.5]], "relaxed_in": "r²SCAN", "before_relaxation": {"source": "a calculated one from the Alexandria database", "space_group": "P4/mmm", "cell": {"a": 2.791, "c": 3.969}, "sites": [["Pd", "1a", 0, 0, 0], ["Pt", "1d", 0.5, 0.5, 0.5]]}}, "notes_on_the_results": {"notes": ["The crystal lies 8 meV per atom above another structure of this formula, one from the Materials Project in space group R-3m. That structure has a formation energy of −0.040 eV per atom and 15.1 Å³ per atom, and is listed with 2 atoms in its primitive cell. On its own mesh of k-points, that structure's gap is zero in r²SCAN.", "The relaxed crystal is itself among the listed phases, one built by analogy with a form of NiPt.", "The magnetic order is undecided, since the lowest states are too close to rank with confidence. DFT often gives a metal weak moments that the real one lacks, so this one's may not be real.", "Its states at the Fermi level have no value with spin–orbit coupling, since the ground state and the further runs with it and without it don't all have the same net moment, which may or may not be the coupling's doing.", "The moments vanish in a run with spin–orbit coupling, so the magnetic order that is given may exist only without it."]}, "run_times": {"relaxation_and_ground_state": ["The learned potential PET-MAD, first guess at the structure, which DFT may not use (2 atoms): 11 s on 4 vCPUs (AMD EPYC).", "r²SCAN single point, 11 runs: from 5 s (2 atoms, 1,694 k-points, light settings) to 17 s (4 atoms, 896 k-points, spin-polarised, light settings) on 4 vCPUs (AMD EPYC), summing to 99 s.", "r²SCAN relaxation, 3 runs (2 atoms): from 21 s (6,936 k-points, 4 steps) to 25 s (2,916 k-points, spin-polarised, 5 steps) on 4 vCPUs (AMD EPYC), summing to 69 s.", "r²SCAN relaxation (2 atoms, 6,936 k-points, spin-polarised, 5 steps): 16 s on 16 vCPUs (AMD EPYC).", "r²SCAN single point (4 atoms, 1,024 k-points, spin-polarised, light settings): 23 s on 4 vCPUs (AMD EPYC).", "r²SCAN single point with band energies (2 atoms, 6,936 k-points, bands at 591 k-points, spin-polarised): 27 s on 4 vCPUs (AMD EPYC).", "r²SCAN single point with density of states (2 atoms, 4,608 k-points, spin-polarised): 22 s on 4 vCPUs (AMD EPYC).", "r²SCAN+SOC single point with density of states, 2 runs (2 atoms, 4,608 k-points): 20 s each on 16 vCPUs (AMD EPYC).", "r²SCAN+SOC single point with density of states (2 atoms, 4,608 k-points): 2.8 min on 16 vCPUs (AMD EPYC).", "Together these used 77 vCPU-minutes."]}}